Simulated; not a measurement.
{"material": "amorphous Hf₀.₇Ta₀.₃O₁.₈₄N₀.₂ on GaN", "family": "amorphous insulators on GaN and silicon carbide", "design": {"channel": "GaN", "host": "Hf", "guest": "Ta", "share": 0.3, "nitrogen": 0.1}, "what": "band alignment of amorphous Hf₀.₇Ta₀.₃O₁.₈₄N₀.₂ on GaN(0001)", "method": "The line-up is the mean of 10 stacks in r²SCAN, and the insulator's edges are the median of 6 vibrating cells in dielectric-dependent PBE0. All were quenched with the learned potential PET-MAD. The channel's edges are HSE06's, with spin–orbit coupling. The code is our DFT code, but for the channel's lattice and spin–orbit shift and the permittivity, which are VASP's. The interfaces are abrupt, with no interlayer. A stack has a gap if r²SCAN gives it over 0.3 eV at its one k-point. The others are averaged in, and the barriers are unsound if they are the majority. The optical permittivity is from r²SCAN in VASP.", "check_against_measurements": {"summary": "Barriers for holes were compared with 18 photoemission values from three groups, mostly of simple oxides on GaN. A change of insulator within one group's values was 0.63 eV off, against 1.03 eV for predicting no change, but among the metal oxides alone it was hardly better than predicting no change. Barriers for electrons failed the same check (1.6 eV off, no better than no change), and oxynitrides, the interface's own dipole and the other properties are unchecked.", "properties": {"barrier for holes": {"bar": "missed, with an error in a change of 0.63 eV, where 0.5 was allowed and predicting no change gives 1.03", "least_change_taken_as_resolved": "0.65 eV"}}, "failed": {"barrier for electrons": "an error in a change of 1.63 eV, against a bar of 0.50 and 1.60 for predicting no change"}}, "known_limit": "Against 12 measured cases on GaN and SiC, ten of this method's conduction edges were within about 0.8 eV, as often high as low. MgO's was about 3 eV too low, and that of an oxide of Al and Ti 1.5 eV too high. So a change in the barrier for electrons between insulators was no better than predicting none.", "caveats": ["By our own rule, a cell is partly crystallised if its cations' strongest Bragg peak is over half a perfect crystal's. Glassy ones have 0.15 to 0.4 of it, and some lie between.", "The hybrid's gaps of these glasses can miss those of real films by about 2 eV either way. Silica's is 9.9 eV against a measured 8.9 (Afanas'ev and Stesmans, 2000), and MgO's barriers on GaN are 2.3 eV for holes and 0.1 for electrons, against a measured 1.2 and 2.8 (Supardan and colleagues, 2019)."], "against_photoemission": "This very pair wasn't compared. In the check's HfO₂ on GaN, the barrier for holes is 0.31 eV above the median of 2 series of measurements (whose values span 1.3 eV). Nitrogen moves the valence edge, and this design may miss by another amount.", "percent_of_stacks_with_a_gap": 100.0, "channel_gap_ev": 3.154, "values": {"electron_barrier_ev": 1.264, "hole_barrier_ev": 0.796, "insulator_gap_ev": 5.214, "density_g_cm3": 8.563, "optical_permittivity": 4.348}, "standard_errors_of_sampling": {"electron_barrier_ev": 0.108, "hole_barrier_ev": 0.095, "insulator_gap_ev": 0.118, "density_g_cm3": 0.096, "optical_permittivity": 0.058}, "partly_crystallised_but_counted_with_the_rest": {"stacks": "0 of 10", "cells_of_the_glass": "0 of 6"}, "definitions": "The barrier for holes is the channel's valence edge less the insulator's, and that for electrons is the insulator's conduction edge less the channel's. By our own rule, the glass's valence edge passes over one filled level for every 20 anions, which in oxides usually puts it 0.2 to 0.7 eV under the highest, and with nitrogen can put it further. Its conduction edge passes over up to as many empty levels that are spread over fewer than ten atoms.", "run_times": ["r²SCAN and HSE06 on the channel's crystal in our DFT code (4 atoms): 11 s on 16 vCPUs (Intel Xeon).", "melt, quench and vibrations of the glass with PET-MAD, 6 runs (101 atoms): 1,751 to 3,455 s each on 4 vCPUs (AMD EPYC).", "r²SCAN relaxation of the glass in our DFT code, 6 runs (101 atoms): 184 to 347 s each on 16 vCPUs (Intel Xeon).", "levels of the glass in our DFT code, once with HSE06 and twice with dielectric-dependent PBE0, 6 runs (101 atoms): 477 to 1,176 s each on 16 vCPUs (Intel Xeon).", "melt and quench of the insulator on the channel with PET-MAD, 10 runs (280 atoms): 1,127 to 1,305 s each on 16 vCPUs (AMD EPYC).", "r²SCAN relaxation of the stack in our DFT code, 10 runs (370 atoms): 447 to 1,596 s each on 16 vCPUs (Intel Xeon)."]}